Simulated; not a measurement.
{"formula": "TlZrF5", "space_group": "P2_1/c", "property": "band gap", "method": {"name": "HSE06, without phonons or spin–orbit coupling, but for the values that name the coupling", "program": "dft", "known_error": "In our tests on ten halides of Tl or Pb, HSE06 without spin–orbit coupling missed the measured gap by 0.3 eV on average, either way."}, "notes": ["HSE06's band edges were sought on its k-mesh, at points where the ground state's bands lie at or near their edges, and where its own levels pointed to a narrower gap. So a place that symmetry doesn't fix is usually taken from those bands, and is only rough.", "The change that spin–orbit coupling makes to the gap is from HSE06 made self-consistent with it.", "In our tests on five halides of Tl or Pb, HSE06's gap with the coupling was 0.4 to 1.0 eV narrower than the measured one.", "Coordinates of k are in the reciprocal axes of the conventional cell."], "structure": {"cell": {"a": 7.311, "b": 7.959, "c": 7.954, "beta": 114.89}, "sites": [["Tl", "4e", 0.0652, 0.0404, 0.3016], ["Zr", "4e", 0.4882, 0.6623, 0.66], ["F", "4e", 0.1955, 0.7073, 0.5974], ["F", "4e", 0.2195, 0.2081, 0.6687], ["F", "4e", 0.3219, 0.0079, 0.9353], ["F", "4e", 0.4811, 0.7106, 0.9314], ["F", "4e", 0.4943, 0.5647, 0.2083]], "relaxed_in": "r²SCAN", "starting_structure": "a measured one from the Crystallography Open Database"}, "values": {"band_gap_eV": 5.92, "gap_type": "indirect", "valence_top_at": "near k = (0.32, 0, −0.15)", "conduction_bottom_at": "zone-boundary point k = (0.5, 0, 0)", "least_direct_gap_eV": 5.99, "least_direct_gap_at": "near k = (0.38, 0.02, −0.04)", "band_gap_with_spin_orbit_eV": 5.68, "least_direct_gap_with_spin_orbit_eV": 5.75}, "ground_state": {"method": "r²SCAN", "program": "dft", "energy_above_hull_meV_per_atom": 0, "band_gap_eV": 5.2, "band_gap_with_spin_orbit_eV": 4.94, "magnetic_order": "none"}, "notes_on_the_results": {"notes": ["At their nearest, the two edges' k-points lie 0.25 Å⁻¹ apart."]}, "run_times": {"this_property": ["HSE06 single point with band energies, 2 runs (28 atoms): 25 s (12 k-points, bands at 3 k-points) and 55 s (20 k-points, bands at 8 k-points) on 16 vCPUs (AMD EPYC).", "HSE06+SOC single point with band energies (28 atoms, 12 k-points, bands at 3 k-points): 2.8 min on 32 vCPUs (Intel Xeon).", "Together these used 1.8 vCPU-hours."]}}